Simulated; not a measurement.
{"material": "amorphous Al₇₇Si₂₃ oxide", "nominal_atomic_percent": {"Al": 29.45, "O": 61.76, "Si": 8.8}, "how_its_cells_were_made": "The learned potential PET-MAD-S 1.6 cooled 6 melts of about 102 atoms (starting temperature 3600 to 4400 K) at 79 to 97 K/ps, with its pressure corrected to DFT's, to 45% of their starting temperature, and then to 300 K in a few ps. VASP, in r²SCAN+rVV10 without spin, then relaxed each glass's atoms and volume at 0 K. Springs kept the hot anions from pairing. So fast a quench leaves more disorder than a real glass has, and the composition may really crystallise or unmix.", "cells": 6, "density": {"method": "The volume that VASP's r²SCAN+rVV10 gave after the learned potential's quench.", "known_error": "It was 4% from the measured density (root mean square) in 45 oxide glasses and dense films.", "g_per_cm3": 2.96}, "thermal_conductivity": {"method": "Calculated by the harmonic theory of Allen and Feldman, in r²SCAN+rVV10 without spin, by our plane-wave PAW DFT code. That relaxed each cell's atoms again at its volume, to 0.003 eV/Å, and found its force constants by perturbation theory, at 500 eV and Γ. They were interpolated to 4×4×4 wavevectors, with the long-ranged forces of the Born charges. A mode's diffusivity sums its couplings to the others by the heat flux, and we gave that sum's delta function a Gaussian's standard deviation of 1.5 meV, which is four spacings of the lower half of the modes. The modes have Bose–Einstein statistics, and the structure is frozen at every temperature. Anharmonicity, the long free paths of sound waves, any electrons' heat and a film's interfaces are left out.", "known_error": "It usually reads low, and it failed its check on films. For about 55 bulk oxide glasses at room temperature, it gave a median 0.8 of the measured value, and 0.65 to 1.1 for eight in ten. About a quarter of those were measured as diffusivities, which we multiplied by our own heat capacities. For 19 oxide and nitride films the median was 0.8 too, but that range was 0.5 to 1.6, and it predicted the changes between one laboratory's films no better than assuming none. In–Zn and In–Ga–Zn oxides read 0.45 to 0.75, and no oxide of Hf or Zr could be checked. Other temperatures are nearly unchecked, and the cold values can be much lower still, as Si₃N₄'s was at 100 K.", "numerical_tests": "In tests on three to fourteen oxide cells each, other k-points, a higher cutoff or HSE06 moved the value at 300 K by under 2%. Twice the atoms moved Al₂O₃'s by 2%, and SiO₂'s by −1 ± 8%. VASP's force constants, with our own sum, agreed within 3% in two cells.", "cautions": ["Some of these results are doubtful; see the notes after them."], "at_300_k_w_per_m_k": 1.3, "its_standard_error_over_the_cells": 0.03, "by_cell_at_300_k_w_per_m_k": {"1": 1.21, "2": 1.23, "3": 1.31, "4": 1.39, "5": 1.23, "6": 1.4}, "thermal_diffusivity_at_300_k_mm2_per_s": 0.567, "by_temperature_w_per_m_k": {"100 K": 0.504, "150 K": 0.791, "200 K": 1.01, "250 K": 1.18, "300 K": 1.3, "400 K": 1.45, "500 K": 1.54, "600 K": 1.6}, "notes_on_the_results": {"cautions": ["In cell 3, halving or doubling the Gaussian changes the value at 100 K by 12%."]}}, "minimum_thermal_conductivity": {"method": "Cahill and Pohl's formula, for comparison, with the speeds of sound from Voigt's averages of VASP's r²SCAN+rVV10 elastic constants. For those a learned potential proposed how the ions follow a strain.", "known_error": "For about 75 oxides and nitrides, the value at 300 K was a median 1.0 times the measured one, and 0.7 to 1.6 for eight in ten. Such cells' Young's moduli average about a fifth under the measured ones, so the speeds are probably a tenth low.", "longitudinal_and_transverse_speeds_km_per_s": [7.57, 4.24], "at_300_k_w_per_m_k": 1.4, "at_high_temperature_w_per_m_k": 1.8}, "thermodynamics": {"method": "Our harmonic sums over the same r²SCAN+rVV10 modes of our DFT code, at constant volume.", "known_error": "They weren't checked against measurements. They leave out anharmonicity, expansion, the glass transition and the configurational entropy.", "heat_capacity_j_per_g_k": {"100 K": 0.226, "150 K": 0.396, "200 K": 0.547, "250 K": 0.672, "300 K": 0.773, "400 K": 0.915, "500 K": 1.0, "600 K": 1.06}, "vibrational_entropy_at_300_k_j_per_k_and_mole_of_atoms": 13.1, "zero_point_energy_mev_per_atom": 94.7}, "vibrations": {"method": "Our sums over the same harmonic r²SCAN+rVV10 modes and Allen–Feldman diffusivities of our DFT code, with the cells pooled. A participation ratio is 1 where all atoms share a mode's energy equally.", "known_error": "They weren't checked against measurements. In four cells of various glasses, VASP's wavenumbers agreed within about 5 cm⁻¹ (root mean square). So small a cell describes the lowest band poorly, and overstates a localised mode's participation ratio.", "columns": ["per cent of the modes", "their mean diffusivity in mm²/s", "per cent of the conductivity at 300 K", "their mean participation ratio at Γ", "per cent of the infrared intensity at Γ, by the Born charges of every cell"], "by_wavenumber_per_cm": {"0 to 100": [2.6, 1.273, 9.3, 0.38, 0.3], "100 to 200": [10.4, 0.756, 21.1, 0.49, 1.4], "200 to 300": [14.0, 0.644, 22.5, 0.5, 3.7], "300 to 400": [14.5, 0.577, 18.6, 0.49, 8.2], "400 to 500": [12.3, 0.499, 11.9, 0.48, 11.8], "500 to 600": [10.8, 0.433, 7.7, 0.43, 12.7], "600 to 700": [10.1, 0.342, 4.6, 0.37, 14.9], "700 to 800": [8.1, 0.26, 2.2, 0.27, 14.4], "800 to 900": [6.4, 0.228, 1.2, 0.18, 12.3], "900 to 1000": [4.9, 0.193, 0.6, 0.12, 7.8], "1000 to 1100": [3.5, 0.159, 0.3, 0.09, 7.3], "1100 to 1200": [2.2, 0.128, 0.1, 0.05, 4.6], "1200 to 1300": [0.2, 0.067, 0.0, 0.02, 0.5]}}, "dielectric_response": {"method": "Perturbation theory in r²SCAN+rVV10 by our DFT code, on a shifted 2×2×2 mesh, with the ions' part from the harmonic modes at Γ. One soft mode can dominate that part in a cell, so these are medians over every cell.", "known_error": "These weren't themselves checked against measurements. In 356 oxide cells both constants were a median 2% above those of a method in VASP, whose static constant erred by about 25% against measured oxides. That one was 1.6 to 1.8 times too high for five of nine films with much La or Zr, and only 0.4 to 0.6 of the four highest measured constants, those of Nb₂O₅, SrTa₂O₆, LaLuO₃ and a bismuth borate.", "electronic_dielectric_constant": 2.67, "static_dielectric_constant": 7.8, "mean_born_charges_e": {"Al": 2.76, "O": -1.77, "Si": 3.13}}, "run_times": ["r²SCAN+rVV10 relaxation, perturbation theory with a field and Allen–Feldman sums in our DFT code, 6 runs (102 atoms): 322 to 447 s each on 16 vCPUs (AMD EPYC)."]}